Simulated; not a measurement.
{"formula": "Mg2CuAl3", "space_group": "P6_3/mmc", "property": "electric field gradients and quadrupole couplings", "method": {"name": "r²SCAN", "program": "dft", "known_error": "In our tests on 74 crystals, 83 quadrupole couplings of various elements lay typically 10% from the measured ones, and within 25% four times in five, though small ones can be far off."}, "notes": ["The gradients are for atoms at rest. Vzz is the tensor's principal value of largest size. A coupling is the size of eQVzz/h, for the isotope's tabulated quadrupole moment Q (Stone, IAEA, INDC(NDS)-0833, 2021)."], "caution": "Some of these results are doubtful; see the notes after them.", "structure": {"cell": {"a": 5.337, "c": 8.186}, "sites": [["Mg", "4f", "1/3", "2/3", 0.0634], ["Cu", "2a", 0, 0, 0], ["Al", "6h", 0.8326, 0.6652, 0.25]], "relaxed_in": "r²SCAN", "starting_structure": "a calculated one from the Alexandria database"}, "values": {"sites": {"Mg": {"Vzz_1e21_V_per_m2": -0.33, "asymmetry": 0.0, "isotope": "25Mg", "quadrupole_coupling_size_MHz": 1.6, "highest_NQR_line_MHz": 0.48}, "Cu": {"Vzz_1e21_V_per_m2": -1.51, "asymmetry": 0.0, "Vzz_axis": "along c", "isotope": "63Cu", "quadrupole_coupling_size_MHz": 8.04, "highest_NQR_line_MHz": 4.02}, "Al": {"Vzz_1e21_V_per_m2": 0.82, "asymmetry": 0.09, "isotope": "27Al", "quadrupole_coupling_size_MHz": 2.89, "highest_NQR_line_MHz": 0.866}}}, "ground_state": {"method": "r²SCAN", "program": "dft", "energy_above_hull_meV_per_atom": 15, "magnetic_order": "none"}, "notes_on_the_results": {"notes": ["At Cu, a coarser mesh of k-points changes the gradient by 8%.", "By Löwdin's projections, Cu's d orbitals hold 9.72 electrons, and dxy + dx²−y² − (dxz + dyz)/2 − dz² is +0.06, with z along the axis of Vzz. These counts move charge from anions to cations, so they compare only between sites with like neighbours, and to about 0.03 electron. A positive imbalance makes Vzz more positive, but uneven p orbitals, which aren't counted, often outweigh it.", "At Mg and Al, a coarser mesh of k-points may change the gradient by up to a quarter, or by 0.04 × 10²¹ V/m² where it is small."]}, "run_times": {"this_property": ["r²SCAN single point with electric field gradients (12 atoms, 1,152 k-points): 7 s on 16 vCPUs (AMD EPYC).", "r²SCAN single point with electric field gradients (12 atoms, 486 k-points): 11 s on 4 vCPUs (AMD EPYC).", "r²SCAN single point (12 atoms, 600 k-points): 20 s on 4 vCPUs (AMD EPYC).", "Together these used 3.9 vCPU-minutes."]}}